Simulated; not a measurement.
{"formula": "CaPuO2Br", "space_group": "P2_1/m", "property": "orbital make-up of the electronic states", "method": {"name": "r²SCAN+U (U = 1 eV on Pu), with Löwdin's projections of the states", "program": "dft", "known_error": "We haven't tested it with a U on an f shell, and without a U another choice of orbitals often changes a share by 10 to 60% of itself, and typically moves a centre by 0.1 eV, or by 0.3 for an early metal's d and 0.7 for a metal's p."}, "notes": ["The DFT code projects the states on free atoms' orbitals, made orthogonal by Löwdin's method, and our own script averages over energy, so counts and shares are approximate.", "A shell's centre is the mean energy of the middle 80% of its filled states, over all its element's atoms, and its marks are the means around their 10% and 90% points. Its count includes its share of the bonds, so a formally empty shell has one too.", "What a shell has below the lowest energy that is counted, as in the 2s bands of N, O and F, is left out, so its count can be short.", "Energies are from the valence-band top, and states are counted down to −12 eV. A shell may have gaps between its marks, so its centre is a mean and needn't be a level. Weight in a distant band can pull a mark far out, and the centre too.", "The U lowers the filled states of the shell that it acts on and raises the empty ones, so these figures depend on its size.", "In reality the 5f states of Pu are much changed by spin–orbit coupling and by correlation, which are left out, so their figures are only a rough guide.", "The shares of the highest filled and the lowest empty state are means over any states that are degenerate with them. Those within 0.3 eV can differ, since a flatter band nearby can outweigh that state.", "The rest of the states lies in shells that aren't named, such as most elements' outer s, or in no orbital, as between the atoms. At the lowest empty state it is so large that the named shells are a poor description. Most metals' empty p shells aren't projected on, so their neighbours' counts and shares take in part of that weight.", "The empty d shell of Ca is projected on for the shares, and not for the counts.", "The d shells of Ca and Pu are wide enough to take in part of the neighbours' states, so their weight in the filled states can be too high.", "These states are calculated without spin–orbit coupling, which would split Br 4p.", "The remaining notes are on the crystal's structure and ground state.", "With spin–orbit coupling a gap in r²SCAN+U is usually too narrow, so it needn't be nearer the real one than the gap without.", "r²SCAN+U can choose the wrong magnetic order, or give one to a crystal that really has none."], "caution": "The crystal's structure or ground state is in some doubt; see the notes after the results.", "structure": {"cell": {"a": 6.693, "b": 4.216, "c": 7.87, "beta": 103.9}, "sites": [["Ca", "2e", 0.1403, 0.25, 0.4044], ["Pu", "2e", 0.1702, 0.25, 0.9069], ["O", "2e", 0.9684, 0.25, 0.1069], ["O", "2e", 0.9923, 0.25, 0.6359], ["Br", "2e", 0.5272, 0.25, 0.2589]], "relaxed_in": "r²SCAN+U (U = 1 eV on Pu)", "starting_structure": "a calculated one from the Open Quantum Materials Database"}, "values": {"filled_shells": {"Pu 6d": {"electrons_per_atom": 1.3, "centre_eV": -4.35, "lower_mark_eV": -5.2, "upper_mark_eV": -2.5}, "Pu 5f": {"electrons_per_atom": 5.2, "centre_eV": -0.73, "lower_mark_eV": -3.0, "upper_mark_eV": -0.1}, "O 2p": {"electrons_per_atom": 5.0, "centre_eV": -3.63, "lower_mark_eV": -4.8, "upper_mark_eV": -2.7}, "Br 4p": {"electrons_per_atom": 5.5, "centre_eV": -4.35, "lower_mark_eV": -5.1, "upper_mark_eV": -3.5}}, "shares_within_0.3_eV_of_the_valence_band_top_percent": {"Pu 5f": 92, "O 2p": 5, "Pu 6d": 1, "Br 4p": 1, "the rest": 1}, "shares_within_0.3_eV_of_the_conduction_band_bottom_percent": {"Pu 5f": 86, "Pu 6d": 5, "O 2p": 3, "Ca 3d": 1, "Br 4p": 1, "the rest": 3}, "shares_of_the_highest_filled_state_percent": {"Pu 5f": 89, "O 2p": 7, "Pu 6d": 2, "Br 4p": 1, "the rest": 1}, "shares_of_the_lowest_empty_state_percent": {"Pu 6d": 10, "Pu 5f": 9, "Ca 3d": 4, "O 2p": 1, "the rest": 77}}, "ground_state": {"method": "r²SCAN+U", "program": "dft", "energy_above_hull_meV_per_atom": 21, "magnetic_order": "antiferromagnetic"}, "notes_on_the_results": {"notes": ["The remaining notes are on the crystal's structure and ground state.", "The ground state's moments on plutonium are the spins alone, without the orbital moments that spin–orbit coupling brings. The real moments on plutonium, and their order, may be quite different, or they may vanish.", "An order of the f orbitals shifts atoms by up to 0.05 Å, which is averaged out in the structure that is given.", "The electrons with a U may settle in several states, and this is the lowest that a search found in this cell."]}, "run_times": {"this_property": ["r²SCAN+U single point with density of states, 2 runs (20 atoms, 54 k-points, 455-point k-mesh for the density of states, spin-polarised): 78 s to 3.5 min each on 16 vCPUs.", "Of these, the runs added for the analysis of the shells (methods run: r²SCAN+U) used 21 vCPU-minutes.", "Of these, the runs added for the analysis of the band edges (methods run: r²SCAN+U) used 55 vCPU-minutes.", "A calculation may also rest on runs that weren't added for it."]}}